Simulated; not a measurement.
{"formula": "C16H18N2O9", "space_group": "P1", "property": "relaxed structure and formation energy", "method": {"name": "r²SCAN+rVV10", "program": "dft", "known_error": "On molecular and organic crystals with hydrogen in our tests, none with a Hubbard U, it put 14 formation energies 0.1 eV per atom below their measured enthalpies, and made volumes 5% too small, on average. Its competing phases and elements may have used any of our builds. Put on one zero, their energies agreed within 0.13 meV per atom in nine of ten, but about one magnetic run in fifty ended in another state."}, "notes": ["The hull is built from a list of measured and predicted phases of these elements, in the same method. Most of those were relaxed by a learned potential and then loosely by DFT, which in a few left the potential's cell as it was.", "The formation energy leaves out zero-point energy, which matters with so much hydrogen, and in our tests those of compounds rich in N–H bonds lay 0.06 to 0.19 eV per atom below their measured enthalpies.", "The cohesive energy is relative to free atoms, and not to free molecules.", "An organic compound can lie far above the hull and still keep, since its bonds change only over high barriers.", "The groups are judged by their atoms' distances, and leave out bonds to metals.", "A label such as C1 counts that element's sites, in the structure's order.", "The formation energy is relative to graphite, H₂ molecules, O₂ molecules and N₂ molecules.", "Our list of phases has no other structure of this formula, so none was compared.", "In a crystal of molecules, the gap in r²SCAN+rVV10 was typically 35 to 45% narrower than by G₀W₀ in our tests."], "structure": {"cell": {"a": 3.649, "b": 9.954, "c": 11.194, "alpha": 86.25, "beta": 80.11, "gamma": 83.62}, "sites": [["C", "1a", 0, 0, 0], ["C", "1a", 0.0289, 0.1307, 0.3995], ["C", "1a", 0.0626, 0.9299, 0.1076], ["C", "1a", 0.1498, 0.9443, 0.8892], ["C", "1a", 0.2667, 0.8027, 0.1046], ["C", "1a", 0.331, 0.5008, 0.5536], ["C", "1a", 0.3546, 0.7335, 0.221], ["C", "1a", 0.3522, 0.8171, 0.8856], ["C", "1a", 0.4053, 0.7455, 0.9937], ["C", "1a", 0.5282, 0.7615, 0.7672], ["C", "1a", 0.6156, 0.2947, 0.572], ["C", "1a", 0.6767, 0.3385, 0.4491], ["C", "1a", 0.7548, 0.1669, 0.611], ["C", "1a", 0.7872, 0.1363, 0.9997], ["C", "1a", 0.8866, 0.2577, 0.3603], ["C", "1a", 0.9619, 0.086, 0.5221], ["H", "1a", 0.0804, -0.0137, 0.5487], ["H", "1a", 0.112, 1.0013, 0.8057], ["H", "1a", 0.2002, 0.0641, 0.3346], ["H", "1a", 0.1584, 0.5935, 0.5768], ["H", "1a", 0.198, 0.4351, 0.0175], ["H", "1a", 0.2993, 0.4043, 0.7259], ["H", "1a", 0.3288, 0.487, 0.1346], ["H", "1a", 0.4761, 0.5278, 0.363], ["H", "1a", 0.5687, 0.6476, 0.9914], ["H", "1a", 0.5061, 0.2747, 0.1003], ["H", "1a", 0.6016, 0.8016, 0.5927], ["H", "1a", 0.595, 0.765, 0.4132], ["H", "1a", 0.7044, 0.1341, 0.7061], ["H", "1a", 0.8951, 0.3644, 0.8866], ["H", "1a", 0.895, 0.5191, 0.8456], ["H", "1a", 0.9373, 0.2928, 0.2659], ["H", "1a", 0.9961, 0.7816, 0.4267], ["H", "1a", 0.9537, 0.9739, 0.194], ["O", "1a", 0.0521, 0.4397, 0.8713], ["O", "1a", 0.3445, 0.8098, 0.308], ["O", "1a", 0.2678, 0.4077, 0.0968], ["O", "1a", 0.438, 0.6074, 0.2256], ["O", "1a", 0.4603, 0.8403, 0.6736], ["O", "1a", 0.6478, 0.1796, 0.1076], ["O", "1a", 0.7263, 0.6531, 0.7577], ["O", "1a", 0.7684, 0.7484, 0.4736], ["O", "1a", 0.7499, 0.2015, 0.9044], ["N", "1a", 0.4009, 0.4002, 0.6336], ["N", "1a", 0.492, 0.4674, 0.4424]], "relaxed_in": "r²SCAN+rVV10", "before_relaxation": {"source": "a measured one from the Crystallography Open Database", "space_group": "P1", "cell": {"a": 3.848, "b": 10.223, "c": 11.298, "alpha": 85.52, "beta": 80.71, "gamma": 81.83}, "sites": [["C", "1a", 0, 0, 0], ["C", "1a", 0.0139, 0.1453, 0.4023], ["C", "1a", 0.0574, 0.9289, 0.1062], ["C", "1a", 0.1501, 0.9478, 0.8906], ["C", "1a", 0.2599, 0.8041, 0.104], ["C", "1a", 0.3093, 0.5056, 0.5433], ["C", "1a", 0.3315, 0.732, 0.2205], ["C", "1a", 0.3524, 0.8237, 0.8876], ["C", "1a", 0.4024, 0.7519, 0.9943], ["C", "1a", 0.5232, 0.7694, 0.7699], ["C", "1a", 0.6006, 0.3058, 0.5662], ["C", "1a", 0.6592, 0.3478, 0.4456], ["C", "1a", 0.7466, 0.1819, 0.6074], ["C", "1a", 0.7916, 0.134, 0.9984], ["C", "1a", 0.8698, 0.2681, 0.3603], ["C", "1a", 0.9522, 0.1036, 0.5234], ["H", "1a", 0.0543, 0.0199, 0.5477], ["H", "1a", 0.1151, 0.9959, 0.8192], ["H", "1a", 0.1563, 0.0888, 0.3482], ["H", "1a", 0.1648, 0.585, 0.5601], ["H", "1a", 0.2302, 0.4437, 0.0243], ["H", "1a", 0.3056, 0.4093, 0.6998], ["H", "1a", 0.3466, 0.4742, 0.124], ["H", "1a", 0.4623, 0.5218, 0.3708], ["H", "1a", 0.5328, 0.668, 0.9922], ["H", "1a", 0.5362, 0.2481, 0.0973], ["H", "1a", 0.5705, 0.8184, 0.6162], ["H", "1a", 0.5763, 0.7737, 0.4267], ["H", "1a", 0.7064, 0.1537, 0.6881], ["H", "1a", 0.9056, 0.3797, 0.8766], ["H", "1a", 0.9073, 0.5102, 0.8473], ["H", "1a", 0.9111, 0.2959, 0.2796], ["H", "1a", 0.9179, 0.7855, 0.4327], ["H", "1a", 0.9607, 0.9646, 0.1795], ["O", "1a", 0.0421, 0.4393, 0.8618], ["O", "1a", 0.2987, 0.8002, 0.3099], ["O", "1a", 0.3007, 0.4096, 0.0888], ["O", "1a", 0.4231, 0.6094, 0.2214], ["O", "1a", 0.4593, 0.8496, 0.678], ["O", "1a", 0.6519, 0.1749, 0.1046], ["O", "1a", 0.7032, 0.663, 0.7609], ["O", "1a", 0.7292, 0.7628, 0.4743], ["O", "1a", 0.7572, 0.2002, 0.906], ["N", "1a", 0.3819, 0.4086, 0.624], ["N", "1a", 0.4714, 0.4732, 0.4362]]}}, "values": {"formation_energy_eV_per_atom": -0.519, "energy_above_hull_meV_per_atom": 142, "cohesive_energy_eV_per_atom": 4.98, "band_gap_eV": 2.9, "gap_is_direct": false, "least_direct_gap_eV": 3.11, "density_g_per_cm3": 1.6, "volume_Å3_per_atom": 8.83, "magnetic_order": "none", "covalent_groups_of_non_metals_per_formula_unit": {"C9H5O6": 1, "C7H7N2": 1, "H2O": 3}, "dimensions_of_bonding": 0, "is_polar": true, "nearest_neighbours_Å": {"H–O": 0.98, "H–N": 1.04, "C–H": 1.08, "C–O": 1.23, "C–N": 1.33, "C–C": 1.39}, "neighbours": {"C1, C5 and C8": "3 C at 1.39 to 1.50 Å", "C2, C3, C4, C9, C13, C15 and C16": "1 H at 1.08 Å and 2 C at 1.39 to 1.40 Å (C–C–C 116 to 122°)", "C6": "1 H at 1.08 Å and 2 N at 1.33 Å (N–C–N 110°)", "C7, C10 and C14": "2 O at 1.23 to 1.31 Å (123 to 125° apart) and 1 C at 1.48 to 1.50 Å", "C11 and C12": "1 N at 1.38 to 1.39 Å and 2 C at 1.39 to 1.40 Å", "H1, H2, H3, H4, H9, H13, H16 and H18": "1 C at 1.08 Å", "H5": "1 O at 0.98 Å, facing 1 O at 1.80 Å (O–H···O 165°)", "H6": "1 N at 1.04 Å, facing 1 O at 1.76 Å (N–H···O 167°)", "H7, H10, H12, H14, H15 and H17": "1 O at 0.98 to 1.03 Å, facing 1 O at 1.50 to 1.75 Å (O–H···O 160 to 175°)", "H8": "1 N at 1.05 Å, facing 1 O at 1.70 Å (N–H···O 172°)", "H11": "1 O at 1.04 Å, facing 1 O at 1.47 Å (O–H···O 175°)", "O1, O3 and O8": "2 H at 0.98 to 1.00 Å (101 to 110° apart)", "O2, O4, O7 and O9": "1 C at 1.23 to 1.27 Å", "O5 and O6": "1 H at 1.03 to 1.04 Å and 1 C at 1.31 Å", "N1 and N2": "1 H at 1.04 to 1.05 Å and 2 C at 1.33 to 1.39 Å (C–N–C 109°)"}, "lowest_mixture_of_other_formulas": [{"formula": "(NH4)4(CO3)(HCO3)2·H2O", "space_group": "Fmm2", "share_of_atoms": 0.411, "formation_energy_eV_per_atom": -0.915, "structure_is_from": "the Materials Project"}, {"formula": "C", "share_of_atoms": 0.322}, {"formula": "H2O", "space_group": "R-3", "share_of_atoms": 0.267, "formation_energy_eV_per_atom": -1.067, "structure_is_from": "the Materials Project"}], "energy_above_that_mixture_meV_per_atom": 142}, "measured": ["Measured at an unlisted temperature: a = 3.848 Å, b = 10.223 Å, c = 11.298 Å, α = 85.52°, β = 80.71° and γ = 81.83° (Chang et al., Acta Crystallographica E, 2010; COD 2226600). The relaxed volume is 8.3% smaller. In the measured cell, the relaxed fractional coordinates put every atom but H within 0.22 Å of its measured place, and every H within 0.34 Å. A measured place of H is often rough, above all where it was found with X-rays, which hardly see H and put it too near the atom that it is bonded to.", "Measured: volume 9.63 Å³/atom (296 K, diffraction)."], "notes_on_the_results": {"notes": ["DFT reaches this structure both by itself and after a learned potential has taken the relaxation's first steps. No distortion of lower symmetry was looked for, except any that an order of spins or orbitals brings, so the crystal may be unstable against one.", "Its volume ends 8% smaller than in the measured structure from which it began. The calculation leaves out thermal and zero-point expansion.", "The strongest bonds, judged by their lengths, form separate C₉H₅O₆, C₇H₇N₂ and H₂O groups, and the shortest contact between those is H–O at 1.47 Å. Between atoms other than H it is O–O at 2.51 Å.", "No moments survive from a start with parallel spins.", "The band gap is indirect, from the zone-boundary point k = (0, 0, 0.5) to the zone-boundary point k = (0.5, 0, 0.5). The least direct gap lies at the zone-boundary point k = (0, 0, 0.5). Here k is in the reciprocal axes of the conventional cell."]}, "run_times": {"relaxation_and_ground_state": ["The learned potential PET-MAD, first guess at the structure, which DFT may not use (45 atoms): 51 s on 4 vCPUs (AMD EPYC).", "r²SCAN+rVV10 single point, 2 runs (45 atoms, 24 k-points, spin-polarised): 16 s each on 16 vCPUs (AMD EPYC).", "r²SCAN+rVV10 relaxation, 5 runs (45 atoms): from 12 s (24 k-points, 2 steps) to 37 s (24 k-points, 12 steps) on 16 vCPUs (AMD EPYC), summing to 1.9 min.", "r²SCAN+rVV10 single point with band energies, 2 runs (45 atoms, 24 k-points): 14 s (bands at 22 k-points) and 33 s (bands at 100 k-points) on 16 vCPUs (AMD EPYC).", "Together these used 56 vCPU-minutes."]}}